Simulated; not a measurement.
{"series": "Ions by the loss of acac from Cr(acac)ₙ, in the gas", "what_changes": "the number of acac ligands, n", "about": "These values are gathered from the members' own records, and the series may have further members that aren't given here. A pair of members is compared in the methods that have both. The methods disagree on it if two put it in opposite orders, each by more than any stated margin, and it's otherwise too close to tell if one is within that margin. Signs are counted likewise. A percentage is null where the mean size is within the margin. Agreement between methods doesn't show that they're right.", "quantities": [{"quantity": "the threshold at 0 K of dissociative attachment, with the electron on what is lost, in eV", "methods_and_checks": ["A threshold is the least energy that an electron has to bring for the parts at rest, with no barrier or resonance calculated, and a negative one means that the step gives out energy. Single points in PySCF, in a triple-zeta basis with diffuse functions (quadruple zeta for CCSD(T)), on ωB97X-D3(BJ) structures, with a shared spin–orbit shift and, unless the value is vertical, zero-point energy. A member may never have been made. Each ion has the lowest form that any start reached. Other isomers weren't searched for, and may lie lower. Thresholds of attachment aren't checked against measurements."], "members": [{"member": "e⁻ + Cr(acac) → Cr + acac⁻", "ωB97M-V": 0.77, "PBE0-D3(BJ)": 0.62, "r²SCAN-D4": 0.65, "B2GP-PLYP-D3(BJ)": 0.81, "CCSD(T)": 0.89}, {"member": "e⁻ + Cr(acac)2 → Cr(acac) + acac⁻", "ωB97M-V": 2.67, "PBE0-D3(BJ)": 2.63, "r²SCAN-D4": 2.71, "B2GP-PLYP-D3(BJ)": 2.71}, {"member": "e⁻ + Cr(acac)3 → Cr(acac)2 + acac⁻", "ωB97M-V": 0.54, "PBE0-D3(BJ)": 0.51, "r²SCAN-D4": 0.9, "B2GP-PLYP-D3(BJ)": 0.57}], "agreement": {"margin": 0.05, "all methods": {"on_each_member's_sign": {"agree": 3, "disagree": 0}, "on_each_pair's_order": {"agree": 2, "disagree": 1}}, "PBE0-D3(BJ) against ωB97M-V": {"on_each_member's_sign": {"agree": 3, "disagree": 0}, "on_each_pair's_order": {"agree": 3, "disagree": 0}, "mean_difference": -0.0733, "mean_absolute_difference_as_percent_of_the_mean_size": 5.5, "mean_absolute_difference_in_changes_between_members_as_percent_of_their_mean_size": 5.6}, "r²SCAN-D4 against ωB97M-V": {"on_each_member's_sign": {"agree": 3, "disagree": 0}, "on_each_pair's_order": {"agree": 2, "disagree": 1}, "mean_difference": 0.0933, "mean_absolute_difference_as_percent_of_the_mean_size": 13.1, "mean_absolute_difference_in_changes_between_members_as_percent_of_their_mean_size": 22.5}, "B2GP-PLYP-D3(BJ) against ωB97M-V": {"on_each_member's_sign": {"agree": 3, "disagree": 0}, "on_each_pair's_order": {"agree": 3, "disagree": 0}, "mean_difference": 0.0367, "mean_absolute_difference_as_percent_of_the_mean_size": 2.8, "mean_absolute_difference_in_changes_between_members_as_percent_of_their_mean_size": 0.5}}}, {"quantity": "the threshold at 0 K of dissociative ionisation, in eV", "methods_and_checks": ["A threshold is the least energy that an electron has to bring for the parts at rest, with no barrier or resonance calculated, and a negative one means that the step gives out energy. Single points in PySCF, in a triple-zeta basis with diffuse functions (quadruple zeta for CCSD(T)), on ωB97X-D3(BJ) structures, with a shared spin–orbit shift and, unless the value is vertical, zero-point energy. A member may never have been made. Each ion has the lowest form that any start reached. Other isomers weren't searched for, and may lie lower. The check that follows covers only the members that are marked as within it. On 16 measured thresholds of dissociative ionisation (of halomethanes, three hydrides and three carbonyls), ωB97M-V is off by a mean of 0.25 eV (2.1%), which passes the limit of 3% that was set beforehand, as do its trends."], "members": [{"member": "e⁻ + Cr(acac) → Cr⁺ + acac + 2 e⁻", "ωB97M-V": 10.25, "PBE0-D3(BJ)": 10.37, "r²SCAN-D4": 10.72, "B2GP-PLYP-D3(BJ)": 10.38, "CCSD(T)": 10.42}, {"member": "e⁻ + Cr(acac)2 → Cr(acac)⁺ + acac + 2 e⁻", "ωB97M-V": 10.94, "PBE0-D3(BJ)": 10.86, "r²SCAN-D4": 10.92, "B2GP-PLYP-D3(BJ)": 11.11}, {"member": "e⁻ + Cr(acac)3 → Cr(acac)2⁺ + acac + 2 e⁻", "ωB97M-V": 9.84, "PBE0-D3(BJ)": 9.62, "r²SCAN-D4": 9.77, "B2GP-PLYP-D3(BJ)": 9.96}], "agreement": {"margin": 0.05, "all methods": {"on_each_member's_sign": {"agree": 3, "disagree": 0}, "on_each_pair's_order": {"agree": 3, "disagree": 0}}, "PBE0-D3(BJ) against ωB97M-V": {"on_each_member's_sign": {"agree": 3, "disagree": 0}, "on_each_pair's_order": {"agree": 3, "disagree": 0}, "mean_difference": -0.06, "mean_absolute_difference_as_percent_of_the_mean_size": 1.4, "mean_absolute_difference_in_changes_between_members_as_percent_of_their_mean_size": 30.9}, "r²SCAN-D4 against ωB97M-V": {"on_each_member's_sign": {"agree": 3, "disagree": 0}, "on_each_pair's_order": {"agree": 3, "disagree": 0}, "mean_difference": 0.127, "mean_absolute_difference_as_percent_of_the_mean_size": 1.8, "mean_absolute_difference_in_changes_between_members_as_percent_of_their_mean_size": 49.1}, "B2GP-PLYP-D3(BJ) against ωB97M-V": {"on_each_member's_sign": {"agree": 3, "disagree": 0}, "on_each_pair's_order": {"agree": 3, "disagree": 0}, "mean_difference": 0.14, "mean_absolute_difference_as_percent_of_the_mean_size": 1.4, "mean_absolute_difference_in_changes_between_members_as_percent_of_their_mean_size": 4.5}}}, {"quantity": "the threshold at 0 K of dissociative attachment, with the electron on what remains, in eV", "methods_and_checks": ["A threshold is the least energy that an electron has to bring for the parts at rest, with no barrier or resonance calculated, and a negative one means that the step gives out energy. Single points in PySCF, in a triple-zeta basis with diffuse functions (quadruple zeta for CCSD(T)), on ωB97X-D3(BJ) structures, with a shared spin–orbit shift and, unless the value is vertical, zero-point energy. A member may never have been made. Each ion has the lowest form that any start reached. Other isomers weren't searched for, and may lie lower. Thresholds of attachment aren't checked against measurements."], "members": [{"member": "e⁻ + Cr(acac) → Cr⁻ + acac", "ωB97M-V": 2.92, "PBE0-D3(BJ)": 2.99, "r²SCAN-D4": 3.03, "B2GP-PLYP-D3(BJ)": 3.15, "CCSD(T)": 3.01}, {"member": "e⁻ + Cr(acac)2 → Cr(acac)⁻ + acac", "ωB97M-V": 4.94, "PBE0-D3(BJ)": 4.75, "r²SCAN-D4": 4.67, "B2GP-PLYP-D3(BJ)": 5.07}, {"member": "e⁻ + Cr(acac)3 → Cr(acac)2⁻ + acac", "note": "In ωB97M-V, Cr(acac)2⁻ is a mixture of spins (⟨S²⟩ is 4.66, against 3.75 for a pure quartet), and no energy is corrected for that.", "ωB97M-V": 3.16, "PBE0-D3(BJ)": 2.94, "r²SCAN-D4": 3.13, "B2GP-PLYP-D3(BJ)": 3.38}], "agreement": {"margin": 0.05, "all methods": {"on_each_member's_sign": {"agree": 3, "disagree": 0}, "on_each_pair's_order": {"agree": 2, "disagree": 0, "too_close_to_tell": 1}}, "PBE0-D3(BJ) against ωB97M-V": {"on_each_member's_sign": {"agree": 3, "disagree": 0}, "on_each_pair's_order": {"agree": 2, "disagree": 0, "too_close_to_tell": 1}, "mean_difference": -0.113, "mean_absolute_difference_as_percent_of_the_mean_size": 4.4, "mean_absolute_difference_in_changes_between_members_as_percent_of_their_mean_size": 14.4}, "r²SCAN-D4 against ωB97M-V": {"on_each_member's_sign": {"agree": 3, "disagree": 0}, "on_each_pair's_order": {"agree": 3, "disagree": 0}, "mean_difference": -0.0633, "mean_absolute_difference_as_percent_of_the_mean_size": 3.7, "mean_absolute_difference_in_changes_between_members_as_percent_of_their_mean_size": 18.8}, "B2GP-PLYP-D3(BJ) against ωB97M-V": {"on_each_member's_sign": {"agree": 3, "disagree": 0}, "on_each_pair's_order": {"agree": 3, "disagree": 0}, "mean_difference": 0.193, "mean_absolute_difference_as_percent_of_the_mean_size": 5.3, "mean_absolute_difference_in_changes_between_members_as_percent_of_their_mean_size": 5.0}}}]}